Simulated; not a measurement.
{"formula": "Cr(O2)F4", "space_group": "P-1", "property": "orbital make-up of the electronic states", "method": {"name": "r²SCAN+rVV10, with Löwdin's projections of the states", "program": "our DFT code", "known_error": "In our tests on 61 crystals, our DFT code and VASP agreed within 0.05 eV on a centre and 1 point on a share nine times in ten, but another choice of orbitals often changes a share by 10 to 60% of itself, and typically moves a centre by 0.1 eV, or by 0.3 for an early metal's d and 0.7 for a metal's p."}, "notes": ["Our DFT code projects the states on free atoms' orbitals, made orthogonal by Löwdin's method, and our own script averages over energy, so counts and shares are approximate.", "A shell's centre is the mean energy of the middle 80% of its filled states, over all its element's atoms, and its marks are the means around their 10% and 90% points. Its count includes its share of the bonds, so a formally empty shell has one too.", "What a shell has below the lowest energy that is counted, as in the 2s bands of N, O and F, is left out, so its count can be short.", "Energies are from the valence-band top, and states are counted down to −12 eV. A shell may have gaps between its marks, so its centre is a mean and needn't be a level. Weight in a distant band can pull a mark far out, and the centre too.", "The shares of the highest filled and the lowest empty state are means over any states that are degenerate with them. Those within 0.3 eV can differ, since a flatter band nearby can outweigh that state.", "The rest of the states lies in shells that aren't named, such as most elements' outer s, or in no orbital, as between the atoms. Most metals' empty p shells aren't projected on, so their neighbours' counts and shares take in part of that weight.", "The remaining notes are on the crystal's structure and ground state.", "Without a U, the gap in r²SCAN+rVV10 of a compound with moments on an open d shell can be several times too narrow.", "r²SCAN+rVV10 can choose the wrong magnetic order, or give one to a crystal that really has none."], "caution": "The crystal's structure or ground state is in some doubt; see the notes after the results.", "structure": {"cell": {"a": 2.933, "b": 4.375, "c": 7.391, "alpha": 105.82, "beta": 92.81, "gamma": 91.88}, "sites": [["Cr", "1a", 0, 0, 0], ["O", "2i", 0.5069, 0.6381, 0.5035], ["F", "2i", -0.0191, 0.1361, 0.7988], ["F", "2i", 0.4838, 0.7272, 0.8997]], "relaxed_in": "r²SCAN+rVV10", "starting_structure": "a calculated one from the Alexandria database"}, "values": {"filled_shells": {"Cr 3d": {"electrons_per_atom": 3.7, "centre_eV": -3.9, "lower_mark_eV": -6.5, "upper_mark_eV": -0.5}, "O 2p": {"electrons_per_atom": 3.7, "centre_eV": -4.85, "lower_mark_eV": -7.4, "upper_mark_eV": -0.1}, "F 2p": {"electrons_per_atom": 5.5, "centre_eV": -4.32, "lower_mark_eV": -6.3, "upper_mark_eV": -2.7}}, "shares_within_0.3_eV_of_the_valence_band_top_percent": {"O 2p": 92, "Cr 3d": 5, "F 2p": 3}, "shares_within_0.3_eV_of_the_conduction_band_bottom_percent": {"Cr 3d": 54, "F 2p": 31, "O 2p": 12, "the rest": 3}, "shares_of_the_highest_filled_state_percent": {"O 2p": 98, "F 2p": 2}, "shares_of_the_lowest_empty_state_percent": {"Cr 3d": 62, "F 2p": 33, "the rest": 4}}, "ground_state": {"method": "r²SCAN+rVV10", "program": "our DFT code", "energy_above_hull_meV_per_atom": 63, "magnetic_order": "antiferromagnetic"}, "notes_on_the_results": {"notes": ["The remaining notes are on the crystal's structure and ground state.", "The crystal's relaxation moved far from the starting structure.", "Another structure of this formula, one from Alexandria in space group P-1 too but with its atoms arranged differently, lies 5 meV per atom below the crystal."]}, "run_times": {"this_property": ["Our DFT code, r²SCAN+rVV10 single point with density of states (14 atoms, 144 k-points, 1,056-point k-mesh for the density of states, spin-polarised): 72 s on 16 vCPUs (AMD EPYC)."]}}